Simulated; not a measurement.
{"formula": "LiAgNiF4", "space_group": "Imma", "property": "relaxed structure and formation energy", "method": {"name": "r²SCAN+U (U = 2.4 eV on Ni)", "program": "dft", "known_error": "On oxides and halides with a U in our tests, it missed measured formation enthalpies by 0.03 eV per atom and volumes by 1% on average. Its competing phases and elements may have used any of our builds. Put on one zero, their energies agreed within 0.13 meV per atom in nine of ten, but about one magnetic run in fifty ended in another state."}, "notes": ["A learned potential took the relaxation's first steps, and DFT finished it. No distortion of lower symmetry was looked for, except any that an order of spins or orbitals brings, so the crystal may be unstable against one.", "The hull is built from a list of measured and predicted phases of these elements, in the same method. Most of those were relaxed by a learned potential and then loosely by DFT, which in a few left the potential's cell as it was.", "The energies of the metals with a U, and of O₂, F₂ and Cl₂, each have a shift that is fitted to measured formation enthalpies.", "In our tests on fluorides of Cr and Co, the method favoured the metal's higher valence by about 0.2 eV per metal atom, which bears on the energy above the hull.", "A label such as F1 counts that element's sites, in the structure's order.", "The formation energy is relative to bcc Li, fcc Ag, Ni's fitted energy and F₂'s fitted energy.", "Our list of phases has no other structure of this formula, so none was compared.", "Its gap is called direct or indirect in the zone of the magnetic cell, which is twice as large as the crystal's primitive cell and folds its bands.", "In our tests on five chlorides and bromides, the gap in r²SCAN with a U was up to 1.5 eV too narrow. We have tested no fluoride, whose gap may be several eV too narrow.", "r²SCAN+U can choose the wrong magnetic order, or give one to a crystal that really has none."], "structure": {"cell": {"a": 5.721, "b": 6.335, "c": 9.664}, "sites": [["Li", "4c", 0.25, 0.25, 0.25], ["Ag", "4e", 0, 0.25, 0.6708], ["Ni", "4a", 0, 0, 0], ["F", "8h", 0, 0.0472, 0.2047], ["F", "8i", 0.2245, 0.25, 0.0048]], "relaxed_in": "r²SCAN+U (U = 2.4 eV on Ni)", "before_relaxation": {"source": "a calculated one from the Alexandria database", "space_group": "Imma", "cell": {"a": 5.898, "b": 6.393, "c": 9.773}, "sites": [["Li", "4c", 0.25, 0.25, 0.25], ["Ag", "4e", 0, 0.25, 0.6644], ["Ni", "4a", 0, 0, 0], ["F", "8h", 0, 0.0452, 0.2046], ["F", "8i", 0.2209, 0.25, 0.0049]]}}, "values": {"formation_energy_eV_per_atom": -2.176, "energy_above_hull_meV_per_atom": 66, "band_gap_eV": 2.6, "gap_is_direct": false, "least_direct_gap_eV": 2.64, "density_g_per_cm3": 4.73, "volume_Å3_per_atom": 12.51, "magnetic_order": "antiferromagnetic", "kind_of_order_is_decided_in_this_method": true, "net_moment_μB_per_formula_unit": 0.0, "dimensions_of_bonding": 3, "is_polar": false, "nearest_neighbours_Å": {"Li–F": 1.97, "Ni–F": 2.0, "Ag–F": 2.23}, "neighbours": {"Li": "6 F (4 at 1.97 and 2 at 2.37 Å)", "Ag": "4 F (2 at 2.23 and 2 at 2.32 Å) [AgF₄, with angles of 86, 113 and 115°]", "Ni": "6 F (2 at 2.00 and 4 at 2.04 Å) [NiF₆ octahedron, angles 78 to 102°]", "F1": "2 Li at 1.97 Å, 1 Ni at 2.00 Å and 1 Ag at 2.23 Å", "F2": "2 Ni at 2.04 Å (102° apart), 1 Ag at 2.32 Å and 1 Li at 2.37 Å"}, "shortest_distances_of_other_pairs_Å": {"Li–Li": 2.86, "Ni–Ni": 3.17, "Li–Ni": 3.22, "Ag–Ag": 3.24, "Ag–Ni": 3.55, "Li–Ag": 3.56}, "lowest_mixture_of_other_formulas": [{"formula": "AgNiF3", "space_group": "I4/mcm", "share_of_atoms": 0.714, "formation_energy_eV_per_atom": -1.866, "structure_is_from": "our own calculations"}, {"formula": "LiF", "space_group": "Fm-3m", "share_of_atoms": 0.286, "formation_energy_eV_per_atom": -3.182, "structure_is_from": "the Materials Project"}], "energy_above_that_mixture_meV_per_atom": 66}, "notes_on_the_results": {"notes": ["The lowest orders that were compared lie within 1 meV per magnetic atom of each other, so in this method the crystal would order only below about 10 K, if at all, unless other pairs of spins couple more strongly.", "Through its 6 F, Li shares edges with 2 Li and 4 Ni, and corners with 6 Ag. Through its 4 F, Ag shares corners with 6 Li and 6 Ni. Through its 6 F, Ni shares edges with 4 Li and 2 Ni, and corners with 6 Ag.", "Occupations of the d shells' natural orbitals, out of 1 for each spin, with U = 2.4 eV on Ni: Ni, majority 1.00 × 5 and minority 1.00 × 3, 0.11, 0.10."]}, "run_times": {"relaxation_and_ground_state": ["The learned potential PET-OMat, first guess at the structure, which DFT may not use (14 atoms): 11 s on 4 vCPUs (Intel Xeon).", "r²SCAN+U single point, 12 runs: from 14 s (14 atoms, 32 k-points, light settings) to 50 s (28 atoms, 24 k-points, spin-polarised, light settings) on 4 vCPUs (Intel Xeon), summing to 5.2 min.", "r²SCAN+U single point, 2 runs (spin-polarised): 16 s (14 atoms, 240 k-points) and 53 s (28 atoms, 120 k-points) on 16 vCPUs (Intel Xeon).", "r²SCAN+U relaxation (14 atoms, 48 k-points, spin-polarised, 7 steps): 7 s on 16 vCPUs (AMD EPYC).", "r²SCAN+U single point with band energies, 2 runs (28 atoms, 120 k-points, spin-polarised): 36 s (bands at 18 k-points) and 63 s (bands at 66 k-points) on 16 vCPUs (Intel Xeon).", "Together these used 68 vCPU-minutes."]}}